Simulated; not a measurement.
{"formula": "BaCrF6", "space_group": "C2/m", "property": "band gap and magnetic moments under pressure", "method": {"name": "r²SCAN+U (U = 1 eV on Cr), from cells of slightly less and more volume with the shape and atoms relaxed, at 0 K", "program": "dft", "known_error": "In our tests of r²SCAN on nine mostly stiff crystals without moments, the gap's dE/d ln V was on average 1.0 eV from the measured one and its dE/dP 7 meV per GPa, though a soft crystal's error per GPa can be many times that, and those tests say nothing of a magnet's slopes."}, "notes": ["The remaining notes are on the crystal's structure and ground state.", "In our tests on five chlorides and bromides, the gap in r²SCAN with a U was up to 1.5 eV too narrow. We have tested no fluoride, whose gap may be several eV too narrow.", "r²SCAN+U can choose the wrong magnetic order, or give one to a crystal that really has none.", "With a U, an order of the d orbitals can distort a crystal far more than it really does."], "caution": "Some of these results are doubtful; see the notes after them.", "structure": {"cell": {"a": 6.433, "b": 7.43, "c": 4.774, "beta": 102.79}, "sites": [["Ba", "2a", 0, 0, 0], ["Cr", "2d", 0, 0.5, 0.5], ["F", "4i", 0.2289, 0, 0.577], ["F", "8j", 0.0949, 0.3299, 0.7697]], "relaxed_in": "r²SCAN+U (U = 1 eV on Cr)", "starting_structure": "a measured one from the Crystallography Open Database"}, "values": {"gap_slope_with_pressure_meV_per_GPa": -10.1, "gap_slope_with_log_volume_eV": 0.6, "least_direct_gap_slope_with_log_volume_eV": 0.6, "log_moment_slope_with_log_volume": 0.08, "hydrostatic_bulk_modulus_GPa": 59.1}, "ground_state": {"method": "r²SCAN+U", "program": "dft", "energy_above_hull_meV_per_atom": 0, "band_gap_eV": 1.07, "magnetic_order": "ferromagnetic", "kind_of_order_is_decided_in_this_method": false}, "notes_on_the_results": {"notes": ["With 2% less and more volume (steps of 0.02 in ln V), and the shape and atoms relaxed, in the same magnetic order, the pressure changes by +1.25 and −1.11 GPa, which is a bulk modulus of 59.1 GPa. Each 1% of volume changes a by 0.28%, b by 0.39% and c by 0.32%, and the angles too.", "The r²SCAN+U gap changes by −12 meV when squeezed and by +12 meV when stretched, so dE/d ln V is 0.60 eV and dE/dP is −10.1 meV per GPa.", "The gap stays direct, so the least direct gap has nearly the same slope.", "The integral of the spin density's size, which is 0.28 μB per atom, changes by −0.16% when squeezed and by +0.15% when stretched, so d ln m/d ln V is 0.08. The net moment doesn't change.", "Its elastic constants didn't settle whether the structure is mechanically stable, and these results are for it with its symmetry kept.", "A slope of under 1 eV in the volume is within the method's error, so even its sign is unsure.", "The remaining notes are on the crystal's structure and ground state.", "The crystal's relaxation began in space group R-3m with 8 atoms in the primitive cell, and didn't keep that symmetry.", "Learned potentials relaxed some other structures of this formula and put them higher, and DFT didn't calculate them, so one may still be lower.", "The magnetic order is undecided, since the lowest states are too close to rank with confidence.", "The gap depends on the order: in r²SCAN+U and on the same k-points, another state, with opposed spins and no net moment, has a gap that is 0.10 eV wider."]}, "run_times": {"this_property": ["r²SCAN+U relaxation in a fixed cell, 9 runs (8 atoms, 360 k-points, spin-polarised): from 10 s (1 step) to 28 s (4 steps) on 16 vCPUs (AMD EPYC), summing to 2.7 min.", "r²SCAN+U single point with band energies, 3 runs (8 atoms, 360 k-points, spin-polarised): from 10 s (bands at 72 k-points) to 12 s (bands at 86 k-points) on 16 vCPUs (AMD EPYC), summing to 32 s.", "Together these used 52 vCPU-minutes."]}}